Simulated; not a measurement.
{"material": "amorphous SiO₂/largely crystalline HfO₂ with an oxide layer of 50% La and 50% Zr", "family": "dipole layers between amorphous silica and largely crystalline hafnia", "design": {"dopant": "Zr", "codopant": "La", "share": 50}, "added_cations_1e14_per_cm2": {"La": 3.63, "Zr": 3.63}, "method": "Learned potentials made this structure. NEP89 quenched the two films, and PET-MAD relaxed them, and then, with every mass set to 25 u, melted the middle of the stack at 5000 K, held it at 3200 K for 4.5 ps, cooled it to 1400 K in 9 ps and then to 100 K, and relaxed it. r²SCAN at 500 eV (PAW, Γ point, dipole correction) then relaxed it for up to 12 steps, towards 0.12 eV/Å. Atoms tagged 0 stayed where the potentials put them, and those tagged 2 moved as one body. The undoped stacks' and crystalline oxides' values were calculated beforehand in the DFT code, with the same PAW files. A threshold shift is the vacuum step of a blank, which is the same stack with a layer of HfO₂, less this stack's.", "check_against_measurements": "This method missed its check: for six elements, differences between mean shifts were 0.32 V off, where 0.25 was allowed and predicting no change gives 0.44. That supports a large change's direction, and not its size. The other quantities are unchecked. No measured shift was compared for Zr.", "limits": "There is no silicon channel, gate metal or fixed charge, and the layer was put at the interface by hand. The potentials have no explicit long-range electrostatics. PET-MAD's energies favour large dipoles more than r²SCAN's do, so it probably exaggerates differences between layers. The slab's free faces can set its gap. The melt's height is fixed by an assumed volume for each oxide, which the added thickness mostly repeats.", "note": "This is one small glass. Its step scatters from glass to glass by 0.6 to 1.2 V, depending on the layer, so only the mean of many is a prediction. A state's shares are as the DFT code divides it among the atoms, and another division would give other shares.", "zero_of_the_shifts": "The blank only adds HfO₂ to HfO₂, which should shift nothing, yet its vacuum step lies 0.26 ± 0.05 V from that of the stack with no layer, for an unknown cause. So the zero of these shifts is unsure by about that much, and those from the blank were mostly more negative than the measured ones.", "threshold_shift_of_all_cells_V": {"mean": -0.437, "standard_error": 0.067, "cells": 128, "mean_from_the_stack_with_no_layer": -0.173}, "r2SCAN": {"vacuum_step_hafnia_less_silica_eV": 0.013, "slab_gap_eV": 3.604, "highest_filled_state_shares": {"O": 0.96, "Si": 0.0, "Hf": 0.04, "Zr": 0.0, "La": 0.0}, "lowest_empty_state_shares": {"O": 0.65, "Si": 0.23, "Hf": 0.01, "Zr": 0.03, "La": 0.08}, "threshold_shift_V": -2.012, "largest_force_left_eV_per_angstrom": 0.081, "dopants": {"La": {"effective_coordination_number": 5.13, "oxygen_bond_angstrom": 2.402, "share_of_its_oxygens_on_Si": 0.24, "share_of_its_oxygens_on_Hf": 0.59}, "Zr": {"effective_coordination_number": 4.95, "oxygen_bond_angstrom": 2.06, "share_of_its_oxygens_on_Si": 0.19, "share_of_its_oxygens_on_Hf": 0.69}}, "Si_O_Si_bridges": 45, "oxygens_on_one_Si": 6, "O_O_bonds": 0}, "HSE06_on_that_structure": {"vacuum_step_hafnia_less_silica_eV": -0.016, "slab_gap_eV": 4.573}, "structure_from_the_learned_potentials": {"cell_angstrom": [10.5, 10.5, 29.0], "elements": "O O O O Si O O Si O O O Si O O Si O O Si O O O O O O O O O O Si O Si O Si O O Si O Si O O O O Si O Si O O Si O O Si Si Si O O Si O O O O O Si Si O Si Si O Si Si Si O O O O O O O O O O O Hf Hf O Hf Hf O O O O O O O O O O O O O Hf O Hf O Hf O O O Hf O O O O Hf O O O O O Hf O Hf O Hf Hf Hf Hf Hf Hf Hf Hf O O O Hf Hf O O Hf O O O Hf O Hf O O O O O O O O Zr La O O Zr O Zr La La O Zr O O La", "tags": "1011110101001111001100110100100110001000100101010101011100000001010010011121111122212121112221212222221212111222111122121121111121221222222211121111111111111111111111", "positions_angstrom": [[1.52, 2.03, 9.608], [8.316, 8.392, 5.21], [1.707, 0.4, 19.769], [4.252, 8.724, 12.774], [1.489, 2.409, 12.954], [8.472, 4.476, 11.991], [6.318, 6.711, 5.032], [2.896, 2.3, 10.523], [1.421, 1.264, 5.286], [6.413, 0.699, 9.952], [6.534, 1.057, 5.71], [5.37, 5.598, 5.723], [4.127, 9.635, 9.922], [4.397, 5.452, 9.464], [8.208, 8.628, 11.331], [0.204, 3.044, 12.088], [9.181, 1.003, 5.352], [1.27, 0.757, 8.582], [7.255, 9.875, 11.981], [8.414, 1.869, 11.309], [0.269, 9.429, 5.486], [5.67, 9.144, 5.518], [7.499, 7.195, 11.796], [3.145, 7.575, 8.536], [2.613, 5.385, 7.326], [6.102, 5.003, 11.274], [7.86, 4.992, 7.888], [8.038, 2.604, 7.068], [4.468, 5.099, 11.008], [3.978, 0.631, 5.486], [2.709, 4.539, 5.942], [8.637, 5.989, 9.922], [2.779, 8.761, 9.589], [3.137, 3.019, 6.24], [5.168, 0.045, 7.784], [8.206, 8.943, 8.11], [1.515, 9.777, 9.254], [0.126, 0.5, 5.869], [1.202, 4.577, 5.35], [2.591, 0.856, 7.656], [3.568, 3.731, 11.06], [9.595, 8.329, 7.532], [6.825, 8.054, 5.793], [3.844, 6.145, 12.082], [2.78, 1.459, 6.155], [4.125, 1.721, 9.677], [8.992, 4.563, 5.548], [7.648, 5.68, 11.213], [10.44, 6.802, 5.558], [6.034, 1.472, 12.504], [10.389, 5.257, 6.031], [3.121, 7.651, 12.349], [3.793, 6.082, 8.167], [9.629, 8.785, 11.99], [9.563, 3.657, 9.705], [7.086, 0.943, 11.397], [3.939, 5.173, 5.054], [8.042, 10.459, 7.545], [7.034, 8.044, 7.422], [0.086, 0.824, 7.481], [4.993, 6.322, 7.124], [9.786, 8.22, 5.916], [7.77, 4.099, 6.538], [8.143, 8.873, 9.719], [9.235, 4.966, 8.757], [4.951, 0.387, 9.317], [6.305, 4.276, 5.88], [5.329, 0.082, 6.161], [9.323, 3.24, 11.274], [7.97, 1.132, 6.433], [10.423, 5.112, 7.665], [2.391, 8.03, 10.961], [4.701, 1.966, 18.529], [4.183, 3.463, 20.448], [5.771, 6.997, 23.914], [6.541, 0.429, 17.535], [9.321, 0.396, 15.582], [6.667, 3.422, 19.969], [9.868, 7.501, 20.179], [0.957, 4.331, 16.454], [8.534, 1.746, 22.152], [1.814, 8.743, 23.54], [4.4, 10.494, 22.441], [4.236, 9.838, 17.003], [9.647, 3.496, 22.441], [5.341, 5.029, 19.7], [5.812, 5.24, 21.958], [1.716, 2.92, 19.242], [7.322, 5.934, 19.791], [6.255, 4.92, 17.798], [8.213, 6.992, 23.967], [2.961, 10.493, 23.965], [3.284, 5.244, 22.153], [3.896, 3.892, 15.973], [0.52, 6.996, 23.912], [7.862, 7.746, 16.882], [5.771, 3.493, 23.916], [0.563, 8.742, 21.956], [2.961, 3.493, 23.968], [1.813, 5.243, 23.54], [8.212, 10.493, 23.965], [7.066, 8.742, 23.542], [4.968, 7.557, 17.675], [1.814, 1.741, 23.541], [0.685, 8.569, 17.889], [0.562, 5.244, 21.954], [2.852, 8.55, 19.204], [4.844, 8.599, 19.678], [4.618, 6.825, 20.377], [3.284, 1.745, 22.152], [8.536, 8.743, 22.152], [8.533, 5.244, 22.15], [0.818, 8.976, 19.815], [0.889, 1.425, 14.058], [2.597, 1.724, 16.834], [1.642, 9.598, 15.678], [8.212, 3.495, 23.968], [5.812, 1.735, 21.959], [2.411, 3.693, 17.48], [0.561, 1.735, 21.956], [8.164, 1.546, 16.769], [9.801, 10.38, 20.276], [7.064, 1.742, 23.543], [6.293, 8.956, 16.957], [4.784, 5.662, 16.647], [8.281, 4.165, 18.886], [3.178, 1.751, 19.922], [10.44, 1.687, 19.607], [4.398, 3.495, 22.445], [6.351, 1.52, 19.718], [2.961, 6.993, 23.966], [5.812, 8.741, 21.958], [6.772, 8.821, 19.079], [9.65, 10.494, 22.439], [7.064, 5.243, 23.543], [3.284, 8.744, 22.151], [0.521, 3.495, 23.91], [4.399, 6.995, 22.442], [5.771, 10.495, 23.914], [0.52, 10.494, 23.912], [3.695, 5.043, 18.342], [8.354, 7.335, 18.931], [6.403, 2.168, 15.677], [9.65, 6.994, 22.439], [10.348, 1.536, 17.627], [8.182, 1.726, 18.907], [6.316, 9.415, 14.993], [8.482, 3.494, 16.931], [4.272, 1.003, 14.52], [2.461, 1.581, 11.906], [2.973, 6.739, 16.127], [5.958, 5.37, 15.004], [5.352, 10.185, 13.522], [5.107, 3.367, 14.029], [10.003, 6.623, 14.653], [9.168, 5.756, 17.999], [4.7, 1.258, 16.552], [1.95, 7.537, 13.428], [2.604, 8.445, 17.133], [8.306, 5.611, 15.828], [10.391, 8.74, 14.105], [2.399, 3.577, 13.566], [0.86, 0.884, 15.988], [4.639, 0.12, 20.303], [9.636, 3.469, 20.214], [1.584, 5.503, 14.614]]}, "structure_after_r2SCAN": {"cell_angstrom": [10.5, 10.5, 29.0], "elements": "O O O O Si O O Si O O O Si O O Si O O Si O O O O O O O O O O Si O Si O Si O O Si O Si O O O O Si O Si O O Si O O Si Si Si O O Si O O O O O Si Si O Si Si O Si Si Si O O O O O O O O O O O Hf Hf O Hf Hf O O O O O O O O O O O O O Hf O Hf O Hf O O O Hf O O O O Hf O O O O O Hf O Hf O Hf Hf Hf Hf Hf Hf Hf Hf O O O Hf Hf O O Hf O O O Hf O Hf O O O O O O O O Zr La O O Zr O Zr La La O Zr O O La", "tags": "1011110101001111001100110100100110001000100101010101011100000001010010011121111122212121112221212222221212111222111122121121111121221222222211121111111111111111111111", "positions_angstrom": [[1.515, 2.041, 9.588], [8.316, 8.392, 5.21], [1.627, -0.321, 19.707], [4.116, 8.484, 12.885], [1.378, 2.163, 12.932], [8.44, 4.412, 11.952], [6.318, 6.711, 5.032], [2.886, 2.22, 10.538], [1.421, 1.264, 5.286], [6.407, 0.608, 9.963], [6.534, 1.057, 5.71], [5.37, 5.598, 5.723], [4.14, 9.565, 9.956], [4.3, 5.248, 9.391], [8.23, 8.537, 11.32], [0.141, 2.923, 12.083], [9.181, 1.003, 5.352], [1.27, 0.757, 8.582], [7.28, 9.767, 11.977], [8.355, 1.799, 11.306], [0.269, 9.429, 5.486], [5.67, 9.144, 5.518], [7.443, 7.135, 11.749], [3.164, 7.545, 8.606], [2.613, 5.385, 7.326], [6.101, 4.961, 11.147], [7.86, 4.992, 7.888], [8.038, 2.604, 7.068], [4.461, 4.995, 10.954], [3.978, 0.631, 5.486], [2.709, 4.539, 5.942], [8.671, 5.979, 9.924], [2.758, 8.728, 9.663], [3.137, 3.019, 6.24], [5.168, 0.045, 7.784], [8.206, 8.943, 8.11], [1.536, 9.779, 9.262], [0.126, 0.5, 5.869], [1.202, 4.577, 5.35], [2.591, 0.856, 7.656], [3.616, 3.593, 11.141], [9.595, 8.329, 7.532], [6.825, 8.054, 5.793], [3.794, 6.038, 11.973], [2.78, 1.459, 6.155], [4.104, 1.64, 9.683], [8.992, 4.563, 5.548], [7.633, 5.624, 11.175], [10.44, 6.802, 5.558], [5.967, 1.277, 12.523], [10.389, 5.257, 6.031], [2.976, 7.442, 12.392], [3.793, 6.082, 8.167], [9.629, 8.607, 12.023], [9.523, 3.619, 9.683], [7.054, 0.833, 11.425], [3.939, 5.173, 5.054], [8.042, 10.459, 7.545], [7.034, 8.044, 7.422], [0.086, 0.824, 7.481], [4.993, 6.322, 7.124], [9.786, 8.22, 5.916], [7.77, 4.099, 6.538], [8.174, 8.844, 9.713], [9.235, 4.966, 8.757], [4.946, 0.319, 9.335], [6.305, 4.276, 5.88], [5.329, 0.082, 6.161], [9.273, 3.164, 11.248], [7.97, 1.132, 6.433], [10.423, 5.112, 7.665], [2.312, 8.005, 11.016], [4.562, 1.256, 18.544], [4.165, 2.716, 20.465], [5.755, 6.227, 23.935], [6.414, -0.15, 17.546], [9.216, -0.135, 15.511], [6.62, 2.706, 19.803], [9.804, 6.769, 20.178], [0.892, 3.672, 16.441], [8.518, 0.976, 22.173], [1.798, 7.973, 23.562], [4.384, 9.724, 22.462], [4.116, 9.303, 16.792], [9.631, 2.726, 22.462], [5.272, 4.316, 19.726], [5.796, 4.47, 21.979], [1.641, 2.199, 19.264], [7.282, 5.301, 19.866], [6.156, 4.486, 17.811], [8.197, 6.222, 23.988], [2.945, 9.724, 23.986], [3.269, 4.474, 22.174], [3.898, 3.192, 16.12], [0.504, 6.226, 23.934], [7.699, 7.164, 16.88], [5.755, 2.723, 23.937], [0.547, 7.972, 21.977], [2.945, 2.723, 23.99], [1.797, 4.473, 23.562], [8.196, 9.723, 23.986], [7.05, 7.972, 23.563], [4.803, 7.035, 17.671], [1.798, 0.971, 23.562], [0.604, 7.902, 17.895], [0.546, 4.474, 21.975], [2.798, 7.904, 19.18], [4.759, 7.882, 19.716], [4.555, 6.094, 20.394], [3.268, 0.975, 22.173], [8.52, 7.973, 22.173], [8.517, 4.475, 22.172], [0.773, 8.234, 19.831], [0.758, 1.13, 13.97], [2.489, 1.129, 16.802], [1.403, 9.116, 15.675], [8.196, 2.725, 23.989], [5.796, 0.966, 21.98], [2.306, 3.047, 17.537], [0.545, 0.965, 21.978], [8.078, 0.931, 16.81], [9.772, 9.608, 20.304], [7.048, 0.972, 23.564], [6.146, 8.403, 16.943], [4.616, 5.095, 16.722], [8.296, 3.608, 18.997], [3.091, 1.024, 19.962], [10.346, 0.928, 19.581], [4.383, 2.725, 22.466], [6.284, 0.78, 19.688], [2.945, 6.223, 23.987], [5.796, 7.971, 21.979], [6.655, 8.224, 19.07], [9.634, 9.724, 22.46], [7.048, 4.473, 23.564], [3.268, 7.974, 22.172], [0.505, 2.726, 23.931], [4.383, 6.226, 22.463], [5.756, 9.725, 23.935], [0.504, 9.724, 23.934], [3.596, 4.396, 18.408], [8.246, 6.741, 18.971], [6.366, 1.585, 15.685], [9.634, 6.224, 22.46], [10.264, 0.929, 17.589], [8.157, 0.82, 18.976], [6.273, 8.991, 14.986], [8.348, 2.871, 17.1], [4.188, 0.618, 14.461], [2.397, 1.427, 11.859], [2.816, 6.186, 16.171], [5.728, 4.887, 15.028], [5.364, 9.86, 13.529], [4.828, 2.943, 13.998], [9.726, 6.094, 14.681], [9.066, 5.194, 18.009], [4.632, 0.77, 16.528], [1.79, 7.137, 13.418], [2.507, 7.944, 17.111], [8.052, 4.991, 15.912], [10.076, 8.29, 14.252], [2.308, 3.291, 13.608], [0.774, 0.465, 15.895], [4.577, -0.605, 20.316], [9.594, 2.723, 20.231], [1.321, 5.121, 14.702]]}, "run_times": ["melt and quench of 2 cells with the learned potential PET-MAD, 64 runs (166 atoms): 2,901 to 5,282 s each on 4 vCPUs (AMD EPYC, Intel Xeon).", "r²SCAN relaxation, 128 runs (166 atoms): 140 to 1,942 s each on 16 vCPUs (AMD EPYC, Intel Xeon).", "HSE06 single point, 4 runs (166 atoms): 425 to 568 s each on 16 vCPUs (AMD EPYC)."]}